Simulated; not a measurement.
{"formula": "CaAuZn2Sn", "space_group": "I4mm", "property": "Mössbauer parameters", "of": {"nucleus": "119Sn"}, "method": {"name": "r²SCAN", "program": "dft", "known_error": "In our tests its isomer shifts missed 27 measured ones by 0.12 mm/s on average, and its splittings were typically a quarter off, and too large for tin(II)."}, "notes": ["The parameters are for atoms at rest. Velocities are for the γ ray of 23.87 keV. The splitting has the sign of eQVzz, for the excited level's tabulated quadrupole moment Q of −132 mb (Stone, IAEA, INDC(NDS)-0833, 2021).", "The isomer shift is against CaSnO₃ or SnO₂, from the density at the nucleus by a straight line that is fitted to the measured shifts of 27 sites. How well it ranks similar crystals hasn't been tested.", "Spin–orbit coupling is left out, which can move the gradients at and beside Au and Sn. In our tests it moved some heavy elements' by next to nothing, and Bi's in Bi₂Se₃ by over half.", "The remaining notes are on the crystal's structure and ground state.", "r²SCAN puts grey tin, the reference for Sn, about 0.1 eV per atom too far below white tin, the metal (against the real difference in Mehl et al., arXiv:2010.07168). So a metal's formation energy can be about 0.1 eV too high for each Sn atom, as our fit to measured intermetallics also finds, with a wide scatter. That changes its energy above the hull only where elemental Sn is a competing phase."], "values": {"sites": {"Sn": {"isomer_shift_mm_per_s": 1.9, "quadrupole_splitting_mm_per_s": -0.4, "Vzz_1e21_V_per_m2": 4.86, "asymmetry": 0, "Vzz_axis": "along c (towards a neighbouring Au)"}}}, "structure": {"cell": {"a": 4.303, "c": 11.588}, "sites": [["Ca", "2a", 0, 0, 0], ["Au", "2a", 0, 0, 0.3936], ["Zn", "4b", 0, 0.5, 0.2666], ["Sn", "2a", 0, 0, 0.6259]], "relaxed_in": "r²SCAN", "starting_structure": "a guess, made by putting other elements into a known structure and scaling its cell"}, "ground_state": {"method": "r²SCAN", "program": "dft", "energy_above_hull_meV_per_atom": 59, "magnetic_order": "none"}, "notes_on_the_results": {"notes": ["By Löwdin's projections, Sn's valence shell holds 1.62 s and 3.75 p electrons, of which the p orbital along the axis of Vzz holds 1.18 electrons, and the two across it 1.28 each on average. These counts move charge from anions to cations, so they compare only between sites with like neighbours, and to about 0.03 electron. In our tests an imbalance of under 0.2 electron followed the gradient poorly. In a few test crystals an s electron was worth about +3.6 mm/s of shift, and a p electron −0.4."]}, "run_times": {"this_property": ["r²SCAN single point with electric field gradients, 2 runs (5 atoms): 21 s (1,728 k-points) and 38 s (4,000 k-points) on 4 vCPUs (AMD EPYC).", "r²SCAN single point (5 atoms, 864 k-points): 14 s on 4 vCPUs (AMD EPYC).", "Together these used 4.9 vCPU-minutes."]}}